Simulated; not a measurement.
{"formula": "CsRbTiS3", "space_group": "C2/m", "property": "band gap under pressure", "method": {"name": "r²SCAN+rVV10, from cells of slightly less and more volume with the shape and atoms relaxed, at 0 K", "program": "dft", "known_error": "In our tests of r²SCAN on nine mostly stiff crystals without moments, the gap's dE/d ln V was on average 1.0 eV from the measured one and its dE/dP 7 meV per GPa, though a soft crystal's error per GPa can be many times that."}, "notes": ["The remaining notes are on the crystal's structure and ground state.", "The gap in r²SCAN+rVV10 is typically 20 to 30% too narrow, by our tests."], "caution": "Some of these results are doubtful; see the notes after them.", "structure": {"cell": {"a": 13.697, "b": 7.039, "c": 9.911, "beta": 125.55}, "sites": [["Cs", "4i", 0.1949, 0, 0.8185], ["Rb", "4i", 0.4198, 0, 0.6442], ["Ti", "4i", 0.1191, 0, 0.1834], ["S", "4g", 0, 0.2442, 0], ["S", "4i", 0.1203, 0, 0.4061], ["S", "4i", 0.3013, 0, 0.2423]], "relaxed_in": "r²SCAN+rVV10", "starting_structure": "a guess, made by putting other elements into another crystal's structure, and relaxing or resizing it with learned potentials"}, "values": {"gap_slope_with_pressure_meV_per_GPa": -27.0, "gap_slope_with_log_volume_eV": 0.52, "least_direct_gap_slope_with_log_volume_eV": 0.4, "hydrostatic_bulk_modulus_GPa": 19.4}, "ground_state": {"method": "r²SCAN+rVV10", "program": "dft", "energy_above_hull_meV_per_atom": 23, "band_gap_eV": 1.74, "magnetic_order": "none"}, "notes_on_the_results": {"notes": ["With 2% less and more volume (steps of 0.02 in ln V), and the shape and atoms relaxed, the pressure changes by +0.41 and −0.37 GPa, which is a bulk modulus of 19.4 GPa. Each 1% of volume changes a by 0.40%, b by 0.38% and c by 0.36%, and the angles too.", "The r²SCAN+rVV10 gap changes by −11 meV when squeezed and by +10 meV when stretched, so dE/d ln V is 0.52 eV and dE/dP is −27.0 meV per GPa.", "The least direct gap changes by −9 meV when squeezed and by +7 meV when stretched, so its dE/d ln V is 0.40 eV and its dE/dP is −20.8 meV per GPa.", "A slope of under 1 eV in the volume is within the method's error, so even its sign is unsure."]}, "run_times": {"this_property": ["r²SCAN+rVV10 relaxation in a fixed cell, 7 runs (12 atoms, 108 k-points): from 9 s (1 step) to 25 s (4 steps) on 16 vCPUs, summing to 1.8 min.", "r²SCAN+rVV10 single point with band energies, 3 runs (12 atoms, 30 k-points): from 6 s (bands at 35 k-points) to 11 s (bands at 48 k-points) on 16 vCPUs (Intel Xeon), summing to 25 s.", "Together these used 35 vCPU-minutes."]}}